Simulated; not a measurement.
{"formula": "CaYB12", "space_group": "P4/mmm", "property": "electric field gradients and quadrupole couplings", "method": {"name": "r²SCAN", "program": "dft", "known_error": "In our tests on 74 crystals, 83 quadrupole couplings of various elements lay typically 10% from the measured ones, and within 25% four times in five, though small ones can be far off."}, "notes": ["The gradients are for atoms at rest. Vzz is the tensor's principal value of largest size. A coupling is the size of eQVzz/h, for the isotope's tabulated quadrupole moment Q (Stone, IAEA, INDC(NDS)-0833, 2021). A site's number counts its element's sites in the structure's order."], "caution": "Some of these results are doubtful; see the notes after them.", "values": {"sites": {"Ca": {"Vzz_1e21_V_per_m2": 0.08, "asymmetry": 0.0, "isotope": "43Ca", "quadrupole_coupling_size_MHz": 0.078, "highest_NQR_line_MHz": 0.017}, "Y": {"Vzz_1e21_V_per_m2": -0.04, "asymmetry": 0.0}, "B1": {"Vzz_1e21_V_per_m2": -1.2, "asymmetry": 0.0, "Vzz_axis": "along c (towards a neighbouring B)", "isotope": "11B", "quadrupole_coupling_size_MHz": 1.17, "highest_NQR_line_MHz": 0.587}, "B2": {"Vzz_1e21_V_per_m2": -1.23, "asymmetry": 0.0, "Vzz_axis": "along c (towards a neighbouring B)", "isotope": "11B", "quadrupole_coupling_size_MHz": 1.21, "highest_NQR_line_MHz": 0.603}, "B3": {"Vzz_1e21_V_per_m2": -1.23, "asymmetry": 0.0, "Vzz_axis": "at right angles to c (towards a neighbouring B)", "isotope": "11B", "quadrupole_coupling_size_MHz": 1.21, "highest_NQR_line_MHz": 0.603}}}, "structure": {"cell": {"a": 4.108, "c": 8.226}, "sites": [["Ca", "1a", 0, 0, 0], ["Y", "1b", 0, 0, 0.5], ["B", "2h", 0.5, 0.5, 0.101], ["B", "2h", 0.5, 0.5, 0.4007], ["B", "8t", 0.2002, 0.5, 0.2513]], "relaxed_in": "r²SCAN", "starting_structure": "a calculated one, made by putting other elements into a structure from the Materials Project or the Crystallography Open Database and relaxing it with the learned potential PET-OMat"}, "ground_state": {"method": "r²SCAN", "program": "dft", "energy_above_hull_meV_per_atom": 0, "magnetic_order": "none"}, "notes_on_the_results": {"notes": ["By Löwdin's projections, B1's p orbital along the axis of Vzz holds 0.93 electrons, and the two across it 0.79 each on average; B2's p orbital along the axis of Vzz holds 0.94 electrons, and the two across it 0.80 each on average; B3's p orbital along the axis of Vzz holds 0.94 electrons, and the two across it 0.79 each on average. These counts move charge from anions to cations, so they compare only between sites with like neighbours, and to about 0.03 electron. In our tests an imbalance of under 0.2 electron followed the gradient poorly.", "At Ca and Y, a coarser mesh of k-points may change the gradient by up to a quarter, or by 0.04 × 10²¹ V/m² where it is small."]}, "run_times": {"this_property": ["r²SCAN single point with electric field gradients (14 atoms, 1,280 k-points): 6 s on 16 vCPUs (AMD EPYC).", "r²SCAN single point with electric field gradients (14 atoms, 648 k-points): 8 s on 4 vCPUs (AMD EPYC).", "r²SCAN single point (14 atoms, 648 k-points): 13 s on 4 vCPUs (AMD EPYC).", "Together these used 3.0 vCPU-minutes."]}}